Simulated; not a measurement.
{"formula": "Sr3PdP4", "space_group": "Immm", "property": "orbital make-up of the electronic states", "method": {"name": "r²SCAN, with Löwdin's projections of the states", "program": "our DFT code", "known_error": "In our tests on 61 crystals, our DFT code and VASP agreed within 0.05 eV on a centre and 1 point on a share nine times in ten, but another choice of orbitals often changes a share by 10 to 60% of itself, and typically moves a centre by 0.1 eV, or by 0.3 for an early metal's d and 0.7 for a metal's p."}, "notes": ["Our DFT code projects the states on free atoms' orbitals, made orthogonal by Löwdin's method, and our own script averages over energy, so counts and shares are approximate.", "A shell's centre is the mean energy of the middle 80% of its filled states, over all its element's atoms, and its marks are the means around their 10% and 90% points. Its count includes its share of the bonds, so a formally empty shell has one too.", "Energies are from the Fermi level, and states are counted down to −12 eV, or −17 for P 3p. A shell may have gaps between its marks, so its centre is a mean and needn't be a level. Weight in a distant band can pull a mark far out, and the centre too.", "Densities of states are of both spins, and are converged to about 5%, except beside narrow peaks and in dips. Those at the Fermi level are averaged over about 0.1 eV, so beside a steep edge they take in its tail.", "The rest of the states lies in shells that aren't named, such as most elements' outer s, or in no orbital, as between the atoms. Most metals' empty p shells aren't projected on, so their neighbours' counts and shares take in part of that weight.", "The empty d shell of Sr is projected on for the shares, and not for the counts.", "The d shell of Sr is wide enough to take in part of the neighbours' states, so its weight at the Fermi level can be too high."], "structure": {"cell": {"a": 4.677, "b": 5.513, "c": 15.255}, "sites": [["Sr", "2a", 0, 0, 0], ["Sr", "4j", 0.5, 0, 0.31], ["Pd", "2c", 0.5, 0.5, 0], ["P", "8l", 0, 0.2967, 0.382]], "relaxed_in": "r²SCAN", "starting_structure": "a calculated one from the Alexandria database"}, "values": {"filled_shells": {"Pd 4d": {"electrons_per_atom": 9.2, "centre_eV": -3.63, "lower_mark_eV": -5.4, "upper_mark_eV": -2.1}, "P 3p": {"electrons_per_atom": 4.2, "centre_eV": -3.11, "lower_mark_eV": -6.2, "upper_mark_eV": -0.9}}, "states_at_the_fermi_level_per_eV_per_atom": 0.19, "mean_states_per_eV_per_atom_in_ranges_from_the_fermi_level": {"−1.5 to 0 eV": 0.34, "−0.3 to 0 eV": 0.22, "0 to 0.3 eV": 0.27, "0 to 1.5 eV": 0.3}, "shares_at_the_fermi_level_percent": {"P 3p": 54, "Sr 4d": 18, "Pd 4d": 17, "the rest": 11}, "states_at_the_fermi_level_per_eV_per_atom_of_its_element": {"Sr 4d": 0.089, "Pd 4d": 0.26, "P 3p": 0.2}}, "ground_state": {"method": "r²SCAN", "program": "our DFT code", "energy_above_hull_meV_per_atom": 38, "magnetic_order": "none"}, "notes_on_the_results": {"notes": ["Within 1.5 eV of the Fermi level the density of states, per eV and atom and averaged over about 0.1 eV, is highest (0.50) at −0.90 eV. Within 1.5 eV of the Fermi level it is lowest (0.16) at −0.05 eV."]}, "run_times": {"this_property": ["Our DFT code, r²SCAN single point with density of states, 2 runs (8 atoms, 8×8×8 k-mesh, 15×15×15 k-mesh for the density of states): 26 to 31 s each on 16 vCPUs (AMD EPYC).", "Of these, the runs added for the analysis of the shells (methods run: r²SCAN) used 6.9 vCPU-minutes.", "Of these, the runs added for the analysis of the Fermi level (methods run: r²SCAN) used 8.3 vCPU-minutes.", "A calculation may also rest on runs that weren't added for it."]}}